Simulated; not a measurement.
{"formula": "NdAuIn", "space_group": "P-62m", "property": "Bader charges", "method": {"name": "r²SCAN, with Bader's analysis of the density", "program": "our DFT code", "known_error": "In our tests on ten compounds of lanthanides with 4f in the core, our DFT code's charge on the lanthanide was 0.03 to 0.08 e higher than VASP's, and no other element's differed by more."}, "notes": ["Sites are numbered by element in the order of the structure's list, and are given only where an element's atoms differ by 0.05 e or more.", "A Bader charge is not an oxidation state: in a salt it's usually smaller, and in an alloy it also counts how the atoms share the space.", "Our own script averages the atoms' charges, and gives any maximum of the density on a bond between two like atoms of a non-metal or metalloid to those atoms.", "Electrons between the atoms, as in an electride, count as an atom's unless the density has a maximum there.", "The values leave out spin–orbit coupling.", "The remaining notes are on the crystal's structure and ground state.", "Nd is calculated as trivalent, with its 4f electrons held in the core, so their moment and levels are left out. Its PAW file is pslibrary's, regenerated with an added f projector that was set by agreement with VASP.", "The ground state's values with spin–orbit coupling are our DFT code's without it, plus the changes that VASP finds in r²SCAN, since our DFT code can't add it with our PAW files that hold 4f electrons in the core."], "caution": "The crystal's structure or ground state is in some doubt; see the notes after the results.", "values": {"mean_charges_e": {"Nd": 1.55, "Au": -1.52, "In": -0.03}, "charges_of_unlike_sites_e": {"Au1": -1.37, "Au2": -1.59}, "mean_basin_volumes_Å3": {"Nd": 20.8, "Au": 28.5, "In": 23.7}}, "structure": {"cell": {"a": 7.803, "c": 4.15}, "sites": [["Nd", "3f", 0.4094, 0, 0], ["Au", "1a", 0, 0, 0], ["Au", "2d", "1/3", "2/3", 0.5], ["In", "3g", 0.7478, 0, 0.5]], "relaxed_in": "r²SCAN", "starting_structure": "a measured one from the Crystallography Open Database"}, "ground_state": {"method": "r²SCAN", "program": "our DFT code", "energy_above_hull_meV_per_atom": 0, "magnetic_order_without_4f_moments": "none"}, "notes_on_the_results": {"notes": ["The remaining notes are on the crystal's structure and ground state.", "Learned potentials relaxed some other structures of this formula and put them higher, and DFT didn't calculate them, so one may still be lower."]}, "run_times": {"this_property": ["Our DFT code, r²SCAN single point with Bader charges (9 atoms, 588 k-points): 53 s on 4 vCPUs (AMD EPYC)."]}}